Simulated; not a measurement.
{"formula": "V4W3Rh", "space_group": "Pmmm", "property": "electric field gradients and quadrupole couplings", "method": {"name": "r²SCAN", "program": "dft", "known_error": "In our tests on 74 crystals, 83 quadrupole couplings of various elements lay typically 10% from the measured ones, and within 25% four times in five, though small ones can be far off."}, "notes": ["The gradients are for atoms at rest. Vzz is the tensor's principal value of largest size. A coupling is the size of eQVzz/h, for the isotope's tabulated quadrupole moment Q (Stone, IAEA, INDC(NDS)-0833, 2021). A site's number counts its element's sites in the structure's order.", "Spin–orbit coupling is left out, which can move the gradients at and beside W. In our tests it moved some heavy elements' by next to nothing, and Bi's in Bi₂Se₃ by over half.", "We haven't compared a gradient at W1 and W2 with measurement, so the known error doesn't cover it."], "caution": "Some of these results are doubtful; see the notes after them.", "structure": {"cell": {"a": 3.053, "b": 4.324, "c": 8.602}, "sites": [["V", "1a", 0, 0, 0], ["V", "1c", 0, 0, 0.5], ["V", "2r", 0, 0.5, 0.2499], ["W", "1f", 0.5, 0.5, 0], ["W", "2s", 0.5, 0, 0.2543], ["Rh", "1h", 0.5, 0.5, 0.5]], "relaxed_in": "r²SCAN", "starting_structure": "a calculated one from the Alexandria database"}, "values": {"sites": {"V1": {"Vzz_1e21_V_per_m2": -0.68, "asymmetry": 0.13, "Vzz_axis": "along b", "isotope": "51V", "quadrupole_coupling_size_MHz": 0.855, "highest_NQR_line_MHz": 0.183}, "V2": {"Vzz_1e21_V_per_m2": 3.37, "asymmetry": 0.86, "Vzz_axis": "along b", "isotope": "51V", "quadrupole_coupling_size_MHz": 4.24, "highest_NQR_line_MHz": 0.835}, "V3": {"Vzz_1e21_V_per_m2": -1.53, "asymmetry": 0.93, "Vzz_axis": "along b", "isotope": "51V", "quadrupole_coupling_size_MHz": 1.92, "highest_NQR_line_MHz": 0.373}, "W1": {"Vzz_1e21_V_per_m2": 3.01, "asymmetry": 0.11}, "W2": {"Vzz_1e21_V_per_m2": -12.4, "asymmetry": 0.28}, "Rh": {"Vzz_1e21_V_per_m2": 9.49, "asymmetry": 0.31}}}, "ground_state": {"method": "r²SCAN", "program": "dft", "energy_above_hull_meV_per_atom": 51, "magnetic_order": "none"}, "notes_on_the_results": {"notes": ["At V1, a coarser mesh of k-points changes the gradient by 6%.", "By Löwdin's projections, V1's d orbitals hold 3.96 electrons, and dxy + dx²−y² − (dxz + dyz)/2 − dz² is −0.03, with z along the axis of Vzz; V2's d orbitals hold 3.88 electrons, and dxy + dx²−y² − (dxz + dyz)/2 − dz² is +0.32, with z along the axis of Vzz; V3's d orbitals hold 3.91 electrons, and dxy + dx²−y² − (dxz + dyz)/2 − dz² is −0.13, with z along the axis of Vzz. These counts move charge from anions to cations, so they compare only between sites with like neighbours, and to about 0.03 electron. A positive imbalance makes Vzz more positive, but uneven p orbitals, which aren't counted, often outweigh it.", "At W1, W2 and Rh, a coarser mesh of k-points may change the gradient by up to a quarter, or by 0.04 × 10²¹ V/m² where it is small.", "Where the asymmetry is near 1, Vzz's sign and axis say little."]}, "run_times": {"this_property": ["r²SCAN single point with electric field gradients, 2 runs (8 atoms): 15 s (1,632 k-points) and 25 s (3,458 k-points) on 16 vCPUs (AMD EPYC).", "r²SCAN single point (8 atoms, 704 k-points): 43 s on 4 vCPUs (Intel Xeon).", "Together these used 14 vCPU-minutes."]}}